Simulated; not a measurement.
{"formula": "TlPu(AsO4)2", "space_group": "C2/m", "property": "refractive index and optical absorption", "method": {"name": "r²SCAN by independent particles, moved to HSE06's gap, without excitons, local fields, phonons or spin–orbit coupling", "program": "dft", "known_error": "We have no test on magnets, and in our tests on 54 other crystals with direct gaps over 1.2 eV, it missed the refractive index measured below the gap by 3% on average."}, "notes": ["Spin–orbit coupling, which is left out, splits a partly filled f shell, and may change the gap and this spectrum markedly.", "The onsets share the error of HSE06's gap. We have no test on such magnets, and in our tests on four magnetic dioxides of actinides HSE06 missed the measured gap by 0.3 eV on average.", "Coordinates of k are in the reciprocal axes of the conventional cell.", "The remaining notes are on the crystal's structure and ground state.", "A partly filled 5f shell has several states in r²SCAN, and a calculation can end in one that is up to 0.1 eV per atom above the lowest, with another gap and another ranking of the magnetic orders.", "r²SCAN puts the filled 5f levels of plutonium too high and the empty ones too low, so the real gap may be much wider than r²SCAN's, as it was by 1.5 to 2 eV in our tests of three dioxides.", "r²SCAN can choose the wrong magnetic order, or give one to a crystal that really has none."], "caution": "Some of these results are doubtful; see the notes after them.", "values": {"refractive_index_at_long_wavelengths": 1.98, "electronic_permittivity": 3.93, "refractive_index_at_589_nm": 2.16, "refractive_index_at_589_nm_by_polarisation": {"at 49° from a": 2.04, "at 24° from b": 2.13, "at 39° from c": 2.31}, "birefringence_at_long_wavelengths": 0.096, "birefringence_at_589_nm": 0.269, "abbe_number": null, "onset_of_direct_absorption_at_1_per_μm_eV": 2.04, "onset_above_band_gap_eV": 0.12, "onset_of_direct_absorption_at_10_per_μm_eV": 2.98, "direct_absorption_at_589_nm_per_μm": 1.2, "efficiency_of_an_ideal_solar_cell_0.5_μm_thick_by_direct_absorption_percent": 19.6}, "structure": {"cell": {"a": 8.757, "b": 5.73, "c": 8.426, "beta": 93.76}, "sites": [["Tl", "2a", 0, 0, 0], ["Pu", "2c", 0, 0, 0.5], ["As", "4i", 0.3691, 0, 0.7147], ["O", "4i", 0.2374, 0, 0.5534], ["O", "4i", 0.303, 0, 0.8907], ["O", "8j", 0.0198, 0.2608, 0.3186]], "relaxed_in": "r²SCAN", "starting_structure": "a calculated one from the Alexandria database"}, "ground_state": {"method": "r²SCAN", "program": "dft", "energy_above_hull_meV_per_atom": 77, "magnetic_order": "ferromagnetic", "kind_of_order_is_decided_in_this_method": false}, "notes_on_the_results": {"notes": ["Every transition is moved up by 0.91 eV, which makes the least direct gap 1.94 eV, as in HSE06. That is also its band gap, to within 0.02 eV.", "The transition across r²SCAN's least direct gap, at the zone-boundary point k = (1, 0, −0.5), is forbidden or nearly so: its Kane energy 2|p|²/m is under 0.01 eV. No transition at that point up to 3.0 eV higher has a mean Kane energy of 1 eV.", "Some polarisation reaches 1 per μm at 1.99 eV, and each has done so by 2.22 eV. But they don't all reach it at once until 2.41 eV.", "Up to 9 eV, the mean ε₂, smoothed by 0.1 eV, has peaks of 1.7 at 3.5 eV, 2.1 at 4.7 eV, 2.5 at 6.4 eV and 4.0 at 8.5 eV.", "Light of 589 nm lies above the direct gap, so the index there is the real part of a complex one, which we haven't tested and which can change fast with the wavelength. The mean index rises by 0.0981 from 656 to 486 nm, for an Abbe number of 11.9, which doesn't count, since the crystal absorbs at or near those wavelengths.", "Sunlight (AM1.5G) offers 16.3 mA/cm² above the band gap of 1.93 eV, of which a film 500 nm thick on a mirror, with no reflection at its front, absorbs 13.1. With only the radiative loss of a perfect absorber with that gap, a film's efficiency would be 19.6%.", "In a magnet one shift for all transitions is crude, and those within an ion's own shell, which colour many such crystals, are missing. Its magnetic order, with its orbitals, has less symmetry than the given structure, and so adds to any difference between polarisations. Domains, or warmth, would average that part out. Local fields, which are strong in a molecule or a molecular ion, would lower the index most along its bonds, and can halve the birefringence. With Tl and Pu, spin–orbit coupling could lower the edge by anything from almost nothing to about 1.2 eV, and no value from this spectrum is corrected for that. If p, d or f levels of Tl and Pu form a band edge, spin–orbit coupling mixes them, which can brighten a weak or forbidden transition, though not one that parity forbids, and can shrink the spread between polarisations. r²SCAN misplaces the f levels of Pu, so the transitions from or to them are unreliable.", "The remaining notes are on the crystal's structure and ground state.", "The ground state's moments on plutonium are the spins alone, without the orbital moments that spin–orbit coupling brings. The real moments on plutonium, and their order, may be quite different, or they may vanish.", "The magnetic order is undecided, since an order that lay near or below parallel spins in rougher runs has no final run on this structure.", "A distortion to a lower symmetry shifts atoms by up to 0.06 Å, which is averaged out in the structure that is given."]}, "run_times": {"this_property": ["HSE06 single point with band energies, 2 runs (12 atoms, 32 k-points, bands at 1 k-point, spin-polarised): 4.0 to 7.9 min each on 16 vCPUs.", "PBEsol+U single point, 2 runs (12 atoms, 12 k-points, spin-polarised): 14 to 39 s each on 4 vCPUs (Intel Xeon).", "PBEsol+U search for the lowest filling of the orbitals (12 atoms, 12 k-points, spin-polarised, light settings): 67 s on 4 vCPUs (Intel Xeon).", "r²SCAN single point with independent-particle optics, 2 runs (12 atoms, 196 k-points, spin-polarised): 2.0 min (1 k-point for the optics, 29 empty bands) and 8.8 min (55 empty bands, k·p interpolation between the k-points) on 16 vCPUs (Intel Xeon).", "Together these used 6.2 vCPU-hours."]}}